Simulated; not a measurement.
{"formula": "AuRh2S4", "space_group": "Fd-3m", "property": "optical response and colour of a metal", "method": {"name": "r²SCAN", "program": "dft", "known_error": "In our tests on 21 metals, its reflectance near 633 nm missed the measured one by 4 percentage points in the median, but by 19 to 28 in copper, TiN and AuAl₂, and in an earlier test by 38 in VN."}, "notes": ["The spectrum is that of independent particles, without local fields or spin–orbit coupling. The free electrons' damping isn't calculated, but taken as 0.1 eV. The transitions between bands are smeared by 0.1 eV, and their lifetimes, which would smooth peaks and dips, are left out.", "A reflectance is a flat surface's at normal incidence, and the colour is that of its mirror reflection in daylight. They and ε are means over polarisations. The film is free-standing and has that mean ε, and the sunlight is AM1.5G. The sphere is far smaller than the wavelength, and a value for a range is a mean over photon energy. The dip is the lowest clear local minimum from 390 to 750 nm, and its place is only rough.", "The lowest plasmon is taken as the first energy at which ε₁ rises through zero with an ε₂ under 2, or under 5 if that zero is sharp. The strongest peak of energy loss can lie far higher."], "structure": {"origin_choice": 2, "cell": {"a": 10.034}, "sites": [["Au", "8a", 0.125, 0.125, 0.125], ["Rh", "16d", 0.5, 0.5, 0.5], ["S", "32e", 0.2646, 0.2646, 0.2646]], "relaxed_in": "r²SCAN", "starting_structure": "a guess, made by putting other elements into another crystal's structure, and relaxing or resizing it with learned potentials"}, "values": {"unscreened_plasma_energy_of_free_electrons_eV": 2.01, "lowest_plasmon_eV": 6.05, "interband_onset_eV": null, "reflectance_percent": {"450 nm": 46, "550 nm": 43, "633 nm": 41, "650 nm": 43}, "permittivity_at_633_nm": {"ε1": 9.0, "ε2": 13}, "dip_in_reflectance": {"wavelength_nm": 610, "reflectance_percent": 40}, "interband_ε2": {"0.5 eV": 11, "0.75 eV": 6.1, "1 eV": 3.1, "1.25 eV": 4.1, "1.5 eV": 11, "2 eV": 12, "3 eV": 14, "5 eV": 7.9}, "colour_CIELAB": {"L*": 71, "a*": -1, "b*": -3, "C*": 3}, "sunlight_absorbed_by_an_opaque_piece_percent": 59, "daylight_through_a_10_nm_film_percent": 30, "absorption_of_a_small_sphere_in_water_um2_per_um3": {"400 to 700 nm": 12, "700 to 1350 nm": 2.7}, "mean_interband_ε2_from_800_to_2500_nm": 5.9}, "ground_state": {"method": "r²SCAN", "program": "dft", "energy_above_hull_meV_per_atom": 70, "magnetic_order": "none"}, "notes_on_the_results": {"notes": ["The mean ε₁ first rises through zero at 0.68 eV, but with an ε₂ of 7.7 that is too damped to count as a plasmon. The lowest zero that is sharp, or has little loss, is the plasmon at 6.05 eV.", "Up to 8 eV, the mean ε₂ of the transitions between bands has local peaks of 16 at 1.8 eV, 17 at 2.8 eV and 5.5 at 6.9 eV. It is already over 1 at 0.3 eV, the lowest energy that is looked at, so no onset is given. A clear window, in which it stays under 1 just above the plasmon, is looked for only where the plasmon lies under 5 eV.", "Between 0.5 and 5 eV, a small sphere of it in water absorbs with its most prominent peak at 0.64 eV, where its cross-section for each volume is 8.3 μm² per μm³ and ε is −2.2 + 8.0i. By 5 eV that cross-section has risen further, to 58. The sphere's plasmon needs ε₁ near −3.5 and a small ε₂."]}, "run_times": {"this_property": ["r²SCAN single point with independent-particle optics (14 atoms, 6×6×6 k-mesh, 172 bands, k·p interpolation between the k-points): 59 s on 4 vCPUs (AMD EPYC)."]}}